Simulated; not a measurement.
{"formula": "SrLu2O4", "space_group": "Pnma", "property": "point defect", "of": {"defect": "Lu on Sr's site"}, "method": {"name": "HSE06 supercell at one k-point, with the atoms held where r²SCAN left them after a search in PBEsol, and corrected for its size", "program": "VASP 6.6.1, with our DFT code for the band gap and the permittivities, and pydefect 0.10.1 for the correction"}, "notes": ["Charges from +1 to −1 were calculated, in a supercell of 84 atoms whose images lie 10.0 Å apart. There, at one mean-value k-point, away from Γ, VASP relaxed eleven defect structures with PBEsol, and then, with r²SCAN, the best at each charge that the defect held. A relaxation stops, often at its first step in the second functional, once it is predicted to gain under 4 meV more in the first or 8 meV in the second, and that gain is counted. One that runs out of steps may have up to 50 meV left. The size correction (after Kumagai and Oba) uses a static permittivity of 15.9 to 17.7 by axis.", "This Lu has its usual valence at a charge of +1, so at −1 the last electrons may be trapped on the host's atoms beside it. Only the nearest neighbours are listed, so longer bonds may be left out.", "The remaining notes are on the crystal's structure and ground state.", "The gap in r²SCAN is typically 20 to 30% too narrow, by our tests."], "caution": "Some of these results are doubtful; see the notes after them.", "values": {"host_band_gap_eV": 5.3, "stable_charges": null, "transition_levels": [{"charges": "+1/-1", "above_valence_band_eV": null, "below_conduction_band_eV": null}]}, "structure": {"cell": {"a": 9.965, "b": 3.331, "c": 11.73}, "sites": [["Sr", "4c", 0.2462, 0.25, 0.1508], ["Lu", "4c", 0.0739, 0.25, 0.3883], ["Lu", "4c", 0.0786, 0.25, 0.8912], ["O", "4c", 0.0757, 0.25, 0.5762], ["O", "4c", 0.2902, 0.25, 0.8306], ["O", "4c", 0.3776, 0.25, 0.521], ["O", "4c", 0.4816, 0.25, 0.2832]], "relaxed_in": "r²SCAN", "starting_structure": "a calculated one from the Open Quantum Materials Database"}, "ground_state": {"method": "r²SCAN", "program": "our DFT code", "energy_above_hull_meV_per_atom": 0, "magnetic_order": "none"}, "notes_on_the_results": {"notes": ["VASP then ran HSE06 on four of the defect's structures and on the perfect cell, with the atoms held. Those are the states that were stable in r²SCAN or might become so, and the hybrid hasn't tested any other charge. The valence-band top is the perfect cell's highest level, moved by r²SCAN's step from its k-point to the true top, and the gap of 5.3 eV is HSE06's by our DFT code.", "As the Fermi level rises through the gap, the defect's charge seems to go from +1 to −1. (+1/−1) isn't settled: at a charge of 0, the study in r²SCAN, with self-interaction taken out, traps its electron, and the hybrid binds it less than that study does, and by under 0.6 eV if at all, on a structure from that study. Whatever that state's energy, the charges +1 and −1 cross 5.19 eV above the valence-band top and 0.11 eV below the conduction-band bottom, so the donor level is at least that deep. The charge of −1 may not be stable at all, since the state at a charge of 0 may lie lower.", "Counting from the valence-band top, the study from r²SCAN's energies, in the same gap, has (+1/0) at 4.97 eV. That study's energy at a charge of 0 isn't plain r²SCAN's, whose self-interaction tends to spread a carrier. The trapped electron's energy is taken from its orbital, as calculated in the same structure without that carrier. Not all of that study's levels are settled.", "At a charge of +1, it has 8 O at 2.34 to 2.78 Å, where Sr had 8 O at 2.57 to 2.81 Å. At a charge of −1, it has 4 O at 2.27 Å, where Sr had 8 O at 2.57 to 2.81 Å (of which 4 O are now 3.26 to 3.42 Å away), and lies 0.6 Å off the site.", "With self-interaction taken out, the study in r²SCAN traps an electron 0.33 eV from the conduction-band bottom, at a charge of 0. Methods can differ by half an eV or more on such a carrier, even on one structure.", "At a charge of −1 the extra electrons spread widely from each of the search's usual starting structures that settled in PBEsol, whose conduction band lies too low. So four distorted starting structures were relaxed again at a k-point where that band lies 0.85 eV higher. The lowest structure that kept those electrons localised was relaxed in r²SCAN at the usual k-point, and kept them there too.", "These further numbers aren't settled. A state at a charge of 0 isn't counted, since a carrier is bound less than in r²SCAN with its self-interaction taken out. If it is counted, then by HSE06's own states, at +1, 0 and −1, the metastable (+1/0) lies 0.10 eV below the conduction-band bottom.", "No starting structure put a second electron into the first one's distortion, so a state with two may lie lower than any here, which would deepen its level or add one.", "HSE06 often makes so wide a gap too narrow, by a few tenths of an eV or, in the widest, by over 2 eV, so levels may lie further from one edge or both than is given, and one just inside the true gap may be missed.", "The remaining notes are on the crystal's structure and ground state.", "Learned potentials relaxed some other structures of this formula and put them higher, and DFT didn't calculate them, so one may still be lower."], "on_the_method": {"known_error": "This sort of defect wasn't checked systematically, but donors' levels deeper than 0.1 eV were 0.3 eV from measured ones on average, and anion vacancies' 0.5 eV."}}, "run_times": {"this_property": ["Our DFT code, r²SCAN single point (28 atoms, 24 k-points): 17 s on 4 vCPUs (AMD EPYC).", "Our DFT code, HSE06 single point (28 atoms, 12 k-points): 86 s on 16 vCPUs (AMD EPYC).", "Our DFT code, r²SCAN single point with band energies (28 atoms, 48 k-points, bands at 4 k-points): 30 s on 4 vCPUs (AMD EPYC).", "Our DFT code, r²SCAN DFPT Γ-point phonons, permittivity and Born charges with their ground state (28 atoms, 24 k-points, further k-points of its own for the field's response): 2.2 min on 16 vCPUs (AMD EPYC).", "pydefect, finite-size charge corrections, 21 runs: 2 to 6 s each on 4 vCPUs, summing to 56 s.", "Its runs, timed or not, include those on the perfect crystal, and the semilocal search for the defect's structures."]}}